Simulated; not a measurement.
{"formula": "Pb3Zr2TiO9", "space_group": "Cm", "property": "surface energy and band edges", "of": {"face": "(1 1 1)", "terminations": ["O, with Zr at 0.13 Å and Pb at 0.22 Å beneath it as cut", "2 O, with Pb at 0.31 Å beneath it as cut"]}, "method": {"name": "r²SCAN on a slab", "program": "dft"}, "notes": ["The slab's two sides differ, so its energy and stress are their means, and any pair of numbers is in the order of the terminations.", "The slab is bare and stoichiometric. A learned potential (PET-OMat) chose its cut.", "The values leave out spin–orbit coupling.", "The remaining notes are on the crystal's structure and ground state.", "In a wide-gap oxide of Ti, V, Nb, Ta, Mo or W, the gap in r²SCAN is typically 0 to 15% below the measured edge of absorption, by our tests.", "With spin–orbit coupling a gap in r²SCAN is usually too narrow, so it needn't be nearer the real one than the gap without."], "caution": "Some of these results are doubtful; see the notes after them.", "values": {"mean_surface_energy_J_per_m2": null, "ionisation_energy_eV": null, "electron_affinity_eV": null}, "structure": {"cell": {"a": 5.96, "b": 5.84, "c": 12.179, "beta": 90.65}, "sites": [["Pb", "2a", 0, 0, 0], ["Pb", "2a", 0.0036, 0, 0.3425], ["Pb", "2a", 0.0024, 0, 0.6864], ["Zr", "2a", 0.4472, 0, 0.1843], ["Zr", "2a", 0.4486, 0, 0.5276], ["Ti", "2a", 0.4715, 0, 0.8564], ["O", "2a", 0.3997, 0, 0.0159], ["O", "2a", 0.403, 0, 0.7053], ["O", "2a", 0.4046, 0, 0.3602], ["O", "4b", 0.1586, 0.2517, 0.8633], ["O", "4b", 0.1656, 0.2363, 0.1965], ["O", "4b", 0.1679, 0.2369, 0.5393]], "relaxed_in": "r²SCAN", "starting_structure": "a calculated one from the Materials Project", "slab": {"atoms": 75, "thickness_A": 19.7, "surface_cell": {"a": 4.17, "b": 12.91, "gamma": 89.2}}}, "ground_state": {"method": "r²SCAN", "program": "dft", "energy_above_hull_meV_per_atom": 32, "magnetic_order": "none"}, "notes_on_the_results": {"notes": ["As cut, the slab has an electric field inside, from a polar cut or from charge that passes between its sides, and it wasn't relaxed. Another termination of this face needn't have one. Such a field tilts a slab's levels, and makes its energy depend on its thickness. So its figures are unreliable, and none is given as a value.", "The cut breaks 5.6 Pb–O (2.40 to 2.48 Å), 5.6 Zr–O (2.02 to 2.18 Å) and 1.9 Ti–O (2.38 Å) bonds per nm², besides 13.0 Pb–O (2.76 to 2.99 Å) contacts, for the two new faces together."], "on_the_method": {"known_error": "None applies, since it gives no value."}}, "run_times": {"this_property": ["The learned potential PET-OMat, first guess at the structure, which DFT may not use (15 atoms): 15 s on 4 vCPUs (AMD EPYC).", "The learned potential PET-OMat, screening and relaxations of candidate slabs, 5 runs (at most 128 atoms): from 2.5 min (1 face) to 10 min (12 faces) on 16 vCPUs, summing to 23 min.", "r²SCAN single point, 27 runs: from 12 s (30 atoms, 36 k-points) to 18 min (150 atoms, 35 k-points, cell with vacuum) on 16 vCPUs, summing to 75 min.", "r²SCAN single point, 5 runs: from 20 s (15 atoms, 70 k-points) to 31 s (30 atoms, 32 k-points) on 4 vCPUs (AMD EPYC), summing to 1.9 min.", "r²SCAN relaxation in a fixed cell (45 atoms, 8 k-points, cell with vacuum, 8 steps): 48 s on 16 vCPUs (AMD EPYC).", "r²SCAN single point with band energies (15 atoms, 36 k-points, bands at 1 k-point): 11 s on 4 vCPUs (AMD EPYC).", "HSE06 single point with band energies (15 atoms, 36 k-points, bands at 3 k-points): 28 s on 16 vCPUs (AMD EPYC).", "Together these used 27 vCPU-hours.", "These runs were for 10 cuts of its faces together."]}}